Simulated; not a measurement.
{"formula": "Bi2ScInO6", "space_group": "R3", "property": "spin–orbit splittings at the band edges", "method": {"name": "r²SCAN with spin–orbit coupling", "program": "dft", "known_error": "In our tests on 11 semiconductors with no atom heavier than tellurium, r²SCAN's split-off energies were typically 5% under the measured ones (in Carrier and Wei, arXiv:cond-mat/0403409), while its gaps are usually too narrow, and its spin splittings have had only one test against measurement (Sakano et al., arXiv:1205.3005)."}, "notes": ["The bands, and so the gap, were made self-consistent with spin–orbit coupling, with no atom moved.", "Coordinates of k are in the reciprocal axes of the conventional cell.", "The remaining notes are on the crystal's structure and ground state.", "With spin–orbit coupling a gap in r²SCAN is usually too narrow, so it needn't be nearer the real one than the gap without."], "structure": {"cell": {"a": 5.806, "c": 14.532}, "sites": [["Bi", "3a", 0, 0, 0], ["Bi", "3a", 0, 0, 0.4999], ["Sc", "3a", 0, 0, 0.2148], ["In", "3a", 0, 0, 0.7156], ["O", "9b", 0.0962, 0.3575, 0.2755], ["O", "9b", 0.0968, 0.7286, 0.777]], "relaxed_in": "r²SCAN", "starting_structure": "a calculated one from the Alexandria database"}, "values": {"r²SCAN_gap_without_the_coupling_eV": 3.42, "r²SCAN_gap_with_the_coupling_eV": 3.03, "valence_top_at": "zone-boundary point k = (0, 0, 1.5)", "conduction_bottom_at": "near k = (0.55, −0.43, 1.02)", "valence_spin_splitting_meV": 0, "valence_spin_splitting_coefficient_α_eV_Å": "under 0.05", "conduction_spin_splitting_meV": 240, "conduction_spin_splitting_coefficient_α_eV_Å": 0.95}, "ground_state": {"method": "r²SCAN", "program": "dft", "energy_above_hull_meV_per_atom": 31, "magnetic_order": "none"}, "notes_on_the_results": {"notes": ["Without the coupling, neither edge is a threefold level that lies clear of the other bands, so no split-off energy is given.", "Spins at the valence edge: the band's two branches lie within 1 meV of each other. Near the zone-boundary point k = (0, 0, 1.5) they have no splitting that is linear in k, or one with a coefficient under 0.05 eV Å. The fit gives about 0.011, which is too small to be resolved here.", "Spins at the conduction edge: the band's two branches lie 238 meV apart. The edge lies 0.131 Å⁻¹ from the zone-boundary point k = (0, 0.5, 1), where time reversal makes them meet, and 62 meV lower than the band there. Near that point they part by 2αk, with a linear coefficient α of 0.95 eV Å roughly along [1 0 0], 0.28 roughly along [2 3 1], and next to nothing at right angles to both. The spins keep mostly to one axis, roughly along [0 1 −2]. Their component along it makes up 92% of their squared length, with each direction of k weighted by its splitting squared. The points that are equivalent to it, or nearly, have other axes, and over them all the share is 88%. Rashba's pattern makes up 68% of the spins' squared length, with the same weights.", "The remaining notes are on the crystal's structure and ground state.", "Without spin–orbit coupling, a wide gap in r²SCAN of an oxide of Bi is typically within about 10% of the measured edge of absorption."]}, "run_times": {"this_property": ["r²SCAN+SOC single point with band energies (10 atoms, 4×4×4 k-mesh, with a search for the band edges over many further k-points): 16 s on 16 vCPUs (AMD EPYC)."]}}